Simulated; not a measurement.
{"formula": "Cs2PdC2", "space_group": "P-3m1", "property": "lattice thermal conductivity", "of": {"temperature_K": 300}, "method": {"name": "the phonons' Boltzmann equation with three-phonon, four-phonon and isotope scattering, and wave-like tunnelling between branches, on forces from r²SCAN", "program": "The DFT code, phono3py 4.13 and FourPhonon 1.3, with our own scripts for the force constants", "known_error": "In our test of r²SCAN near 300 K on 44 crystals that are bonded in three dimensions, it lay typically 13% above single crystals' measured values and 50% above polycrystals', and one in ten was off by a factor of 2."}, "notes": ["The conductivity is a mean over directions, for the perfect lattice as it is at 0 K, whether or not that survives to this temperature.", "The force constants were fitted to the forces in 114 randomly displaced supercells, with Born charges found by perturbation theory with r²SCAN.", "The strongest bonds set the cubic forces' share, which says little of a loosely held atom.", "The carriers' medians are weighted by the heat that each mode carries, and that of the free path needn't be the product of the other two. These medians follow whichever modes still carry the heat, so more scattering can raise them.", "The carriers' speed along a direction is only its part that way, and the figures that name no direction are of the mean.", "Branches are counted from the lowest at each wavevector.", "The phonons' mesh has 2,535 wavevectors, and a listed mode's share of the heat is that of all its equivalent wavevectors together. The modes nearest Γ also stand for the longer waves that the mesh misses, so their shares, and those of the lowest frequencies, depend on the mesh. The four-phonon rates are sampled at random, so the lifetime and share of a mode that is scattered mostly that way can be far off.", "Tunnelling between branches is in the conductivity, and is left out of the shares of the heat and of the medians.", "Wavevectors q are in the reciprocal axes of the conventional cell.", "The remaining notes are on the crystal's structure and ground state.", "In an intermetallic compound, boride, carbide or silicide of a transition metal, the gap in r²SCAN can be too wide as well as too narrow."], "values": {"conductivity_W_per_m_K": 4.6, "conductivity_by_axis_W_per_m_K": {"a": 1.1, "b": 1.1, "c": 12}, "isotopically_pure_conductivity_W_per_m_K": 4.7, "conductivity_in_100_nm_grains_W_per_m_K": 4.0, "conductivity_by_axis_within_one_100_nm_grain_W_per_m_K": {"a": 0.96, "b": 0.96, "c": 9.9}, "frequency_below_which_heat_is_carried_in_100_nm_grains_cm-1": {"50%": 99, "90%": 241}, "percent_of_heat_by_the_lowest_three_branches_in_100_nm_grains": 14, "lattice_thermal_diffusivity_mm2_per_s": 3.9, "isochoric_heat_capacity_MJ_per_m3_K": 1.19, "heat_carriers": {"median_free_path_nm": 15, "median_speed_km_per_s": 6.6, "median_lifetime_ps": 2.6, "percent_of_heat_capacity_that_carries_half_the_heat": 3.4}, "heat_carriers_along_the_best_direction": {"median_speed_km_per_s": 8.1, "median_lifetime_ps": 2.5, "percent_of_heat_capacity_that_carries_half_the_heat": 1.9}, "heat_carriers_along_the_worst_direction": {"median_speed_km_per_s": 1.1, "median_lifetime_ps": 5.9, "percent_of_heat_capacity_that_carries_half_the_heat": 1.8}, "frequency_below_which_heat_is_carried_cm-1": {"50%": 99, "90%": 224}, "percent_of_heat_by_frequency_cm-1": {"0 to 100": 61, "100 to 150": 14, "150 to 200": 11, "200 to 250": 5, "250 to 300": 4, "over 300": 4}, "percent_of_heat_by_branch": {"1": 4, "2": 4, "3": 7, "4": 13, "5": 18, "6": 1, "7 to 15": 53}, "modes_that_carry_the_most_heat": [{"branch": 5, "at": "q = (3/13, 1/13, 1/15)", "equivalent_wavevectors": 12, "frequency_cm-1": 53, "speed_km_per_s": 9.6, "lifetime_ps": 3.8, "percent_of_heat": 1.2}, {"branch": 4, "at": "q = (3/13, 2/13, 1/15)", "equivalent_wavevectors": 12, "frequency_cm-1": 53, "speed_km_per_s": 9.2, "lifetime_ps": 4.1, "percent_of_heat": 1.2}, {"branch": 5, "at": "q = (6/13, 1/13, 1/15)", "equivalent_wavevectors": 12, "frequency_cm-1": 53, "speed_km_per_s": 9.0, "lifetime_ps": 4.1, "percent_of_heat": 1.1}, {"branch": 5, "at": "q = (5/13, 1/13, 1/15)", "equivalent_wavevectors": 12, "frequency_cm-1": 53, "speed_km_per_s": 8.9, "lifetime_ps": 4.1, "percent_of_heat": 1.1}, {"branch": 5, "at": "q = (2/13, 2/13, 1/15)", "equivalent_wavevectors": 12, "frequency_cm-1": 54, "speed_km_per_s": 9.6, "lifetime_ps": 3.5, "percent_of_heat": 1.1}, {"branch": 5, "at": "q = (1/13, 2/13, 1/15)", "equivalent_wavevectors": 12, "frequency_cm-1": 55, "speed_km_per_s": 10, "lifetime_ps": 3.0, "percent_of_heat": 1.0}, {"branch": 4, "at": "q = (2/13, 3/13, 1/15)", "equivalent_wavevectors": 12, "frequency_cm-1": 53, "speed_km_per_s": 8.4, "lifetime_ps": 4.2, "percent_of_heat": 1.0}, {"branch": 4, "at": "q = (3/13, 3/13, 1/15)", "equivalent_wavevectors": 12, "frequency_cm-1": 53, "speed_km_per_s": 8.1, "lifetime_ps": 4.5, "percent_of_heat": 1.0}], "heat_capacity_weighted_anharmonic_linewidth_percent_of_frequency": 3.7, "cubic_forces_at_classical_thermal_displacements_percent_of_harmonic": 20, "four_phonon_percent_of_heat_carrying_phonons_scattering": 19, "tunnelling_percent_of_conductivity": 3}, "structure": {"cell": {"a": 5.678, "c": 5.279}, "sites": [["Cs", "2d", "1/3", "2/3", 0.2758], ["Pd", "1a", 0, 0, 0], ["C", "2c", 0, 0, 0.3804]], "relaxed_in": "r²SCAN", "starting_structure": "a measured one from the Crystallography Open Database"}, "ground_state": {"method": "r²SCAN", "program": "dft", "energy_above_hull_meV_per_atom": 0, "magnetic_order": "none"}, "notes_on_the_results": {"notes": ["The conductivity would be 4% lower in the relaxation-time approximation.", "The grains' walls are taken to scatter every phonon. The conductivity in grains includes 0.17 W/(m K) of tunnelling, which was calculated again with the walls' scattering added to the modes' widths. The values by axis within one grain include tunnelling.", "Tunnelling isn't calculated again for the mean value with one isotope of each element, but is held at 0.16 W/(m K).", "No value is given without four-phonon scattering, since it came out over three times as high or unphysical, as can happen where a mode has almost no three-phonon decay on the mesh.", "By the fitted force constants, the lowest optical mode at Γ is 26 cm⁻¹, moving the atoms mostly along c, with 54% of its kinetic energy on Pd, 33% on Cs and 13% on C; and the lowest mode of the waves that double the cell, at M, is 20 cm⁻¹, moving the atoms mostly along c, with 80% of its kinetic energy on Pd and 19% on C. Under 40 cm⁻¹ the fit can be off by tens of cm⁻¹, and can hide a weak instability. A mode can be low because its atoms are heavy, so these shares needn't show which atom is held most loosely.", "A separate calculation of its harmonic spectrum, by frozen waves, found no imaginary mode at its own wavevectors."]}, "run_times": {"this_property": ["Drawing of randomly displaced supercells: 1 s on 4 vCPUs (Intel Xeon).", "r²SCAN single point, 90 runs: from 11 s (20 atoms, 12 k-points) to 30 s (25 atoms, 12 k-points) on 4 vCPUs (AMD EPYC), summing to 31 min.", "r²SCAN single point, 28 runs: from 9 s (30 atoms, 12 k-points) to 28 s (30 atoms, 24 k-points) on 16 vCPUs (AMD EPYC), summing to 5.7 min.", "r²SCAN DFPT permittivity and Born charges with their ground state (5 atoms, 5×5×5 k-mesh, 392-point k-mesh for the density and further k-points of its own for the field's response): 58 s on 4 vCPUs (AMD EPYC).", "phono3py and FourPhonon, phonon Boltzmann transport with three-phonon scattering and randomly sampled four-phonon processes, after a fit of force constants to given forces (5 atoms, 2,535 three-phonon q-points): 2.3 min on 16 vCPUs (AMD EPYC).", "Together these used 4.3 vCPU-hours."]}}